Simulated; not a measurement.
{"formula": "Na2PuBr6", "space_group": "Pnnm", "property": "orbital make-up of the electronic states", "method": {"name": "r²SCAN+U (U = 1 eV on Pu), with Löwdin's projections of the states", "program": "dft", "known_error": "We haven't tested it with a U on an f shell, and without a U another choice of orbitals often changes a share by 10 to 60% of itself, and typically moves a centre by 0.1 eV, or by 0.3 for an early metal's d and 0.7 for a metal's p."}, "notes": ["The DFT code projects the states on free atoms' orbitals, made orthogonal by Löwdin's method, and our own script averages over energy, so counts and shares are approximate.", "A shell's centre is the mean energy of the middle 80% of its filled states, over all its element's atoms, and its marks are the means around their 10% and 90% points. Its count includes its share of the bonds, so a formally empty shell has one too.", "Energies are from the valence-band top, and states are counted down to −12 eV, or −17 for Pu 6d and Br 4p. A shell may have gaps between its marks, so its centre is a mean and needn't be a level. Weight in a distant band can pull a mark far out, and the centre too.", "The U lowers the filled states of the shell that it acts on and raises the empty ones, so these figures depend on its size.", "In reality the 5f states of Pu are much changed by spin–orbit coupling and by correlation, which are left out, so their figures are only a rough guide.", "The shares of the highest filled and the lowest empty state are means over any states that are degenerate with them. Those within 0.3 eV can differ, since a flatter band nearby can outweigh that state.", "The rest of the states lies in shells that aren't named, such as most elements' outer s, or in no orbital, as between the atoms. Most metals' empty p shells aren't projected on, so their neighbours' counts and shares take in part of that weight.", "The d shell of Pu is wide enough to take in part of the neighbours' states, so its weight in the filled states can be too high.", "These states are calculated without spin–orbit coupling, which would split Br 4p.", "The remaining notes are on the crystal's structure and ground state.", "With spin–orbit coupling a gap in r²SCAN+U is usually too narrow, so it needn't be nearer the real one than the gap without.", "r²SCAN+U can choose the wrong magnetic order, or give one to a crystal that really has none."], "caution": "The crystal's structure or ground state is in some doubt; see the notes after the results.", "structure": {"cell": {"a": 6.673, "b": 7.409, "c": 12.254}, "sites": [["Na", "4e", 0, 0, 0.1778], ["Pu", "2c", 0, 0.5, 0], ["Br", "4g", 0.2295, 0.189, 0], ["Br", "8h", 0.2369, 0.6676, 0.1563]], "relaxed_in": "r²SCAN+U (U = 1 eV on Pu)", "starting_structure": "a calculated one from the Alexandria database"}, "values": {"filled_shells": {"Pu 6d": {"electrons_per_atom": 2.3, "centre_eV": null, "lower_mark_eV": null, "upper_mark_eV": -1.3}, "Pu 5f": {"electrons_per_atom": 4.9, "centre_eV": -1.75, "lower_mark_eV": -2.2, "upper_mark_eV": -0.4}, "Br 4p": {"electrons_per_atom": 5.4, "centre_eV": -1.16, "lower_mark_eV": -2.2, "upper_mark_eV": -0.3}}, "shares_within_0.3_eV_of_the_valence_band_top_percent": {"Br 4p": 91, "Pu 5f": 8, "the rest": 1}, "shares_within_0.3_eV_of_the_conduction_band_bottom_percent": {"Pu 5f": 81, "Br 4p": 17, "the rest": 2}, "shares_of_the_highest_filled_state_percent": {"Br 4p": 76, "Pu 5f": 23, "the rest": 1}, "shares_of_the_lowest_empty_state_percent": {"Pu 5f": 93, "Br 4p": 6, "the rest": 1}, "other_spins_edge_below_the_valence_band_top_eV": 0.06, "other_spins_edge_above_the_conduction_band_bottom_eV": 1.17, "top_and_bottom_have_opposite_spins": false}, "ground_state": {"method": "r²SCAN+U", "program": "dft", "energy_above_hull_meV_per_atom": 0, "magnetic_order": "ferromagnetic", "kind_of_order_is_decided_in_this_method": false}, "notes_on_the_results": {"notes": ["Part of Pu 6d lies far down, among the s bands, which pull its lower mark down to −13.4 eV, and can pull its centre too, which comes out at −3.95 eV, so neither is given as a value.", "The remaining notes are on the crystal's structure and ground state.", "The ground state's moments on plutonium are the spins alone, without the orbital moments that spin–orbit coupling brings. The real moments on plutonium, and their order, may be quite different, or they may vanish.", "The magnetic order is undecided, since the lowest states are too close to rank with confidence.", "The electrons with a U may settle in several states, and this is the lowest that a search found in this cell."]}, "run_times": {"this_property": ["r²SCAN+U single point with density of states (18 atoms, 48 k-points, 360-point k-mesh for the density of states, spin-polarised): 2.4 min on 16 vCPUs (Intel Xeon)."]}}